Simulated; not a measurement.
{"molecule": "Fe(OH)", "what": "How hydroxoiron ionises, takes up an electron and breaks into ions, in the gas", "formula": "HFeO", "ligands": {"OH": "hydroxo"}, "about": "Each species is calculated as one molecule in vacuum, in its lowest form found. Molecules are chosen to fill series, and some have never been made.", "series": ["The ions of M(OH), in the gas", "The ions of FeX, in the gas", "Ions by the loss of OH from M(OH), in the gas", "Ions by the loss of X from FeX, in the gas"], "method": {"program": "PySCF 2.15.1, with density fitting. Our own code converges most of its orbitals, by direct minimisation, moves the atoms, and does some of its sums in a faster order.", "structures": "Relaxed in ωB97X-D3(BJ) and def2-TZVP (def2-SVP on C and H past 12 atoms), with core potentials beyond Kr, and with diffuse s and p functions for an anion. Differences of its forces gave the harmonic vibrations. Hirshfeld's charges and spins rest on spherical, spin-restricted Hartree–Fock atoms in their ground configurations, with fractional fillings.", "search": "A neutral's shapes, conformers and spins were searched with the learned potential OrbMol-v2, and then with DFT. Each ion was relaxed in its likely spins, first in def2-SVP, from the neutral's structure, from forms that the potential proposed and, with up to 8 atoms, from stretched and bent ones. It's the lowest form that any start reached, even if its bonds changed. Other isomers weren't searched for, and may lie lower.", "energies": "Differences of single points on those structures, with all electrons and scalar relativity (X2C), in x2c-TZVPPall with diffuse s, p and d functions (on H, x2c-TZVPall with a diffuse s). Each electronic state is the lowest found in ωB97X-D3(BJ), and the other methods start from it. Open shells are unrestricted, and so is a singlet where that was found to lower it. The main method is ωB97M-V, whose VV10 term is added after convergence, and B2GP-PLYP is a double hybrid. Each species has the spin that is lowest in ωB97M-V, unless all three other functionals put another lower. PBE0, and r²SCAN more so, tend to spread a hole or an extra electron too widely, which makes such ions too stable. An anion counts only if it holds its electron, in ωB97M-V and at its own structure, since the energy of one that doesn't depends on the basis.", "CCSD(T)": "On BHandHLYP's determinant of the same state, in x2c-QZVPPall with diffuse s to f functions (on H, x2c-TZVPPall with diffuse s and p). The empty orbitals are cut to the natural ones with fillings over about 10⁻⁴, and MP2 adds the rest. The valence is correlated, with the outer core of groups 1 to 12 and the filled d shell of groups 13 and 14. It isn't extrapolated to a complete basis.", "shared_terms": "Every method's value includes the same spin–orbit shift, from two-component X2C with Boettger's screening, in a split-valence basis, with 30% exact and 70% non-collinear Slater exchange, whose spin part is scaled where a transition metal's spin would otherwise change. In tests that scaling itself lowered a state by up to 0.14 eV (2% of an ionisation energy), and which states had it isn't recorded. The shift can also miss much of a degenerate level's lowering, which matters most in small radicals of heavy metals. Adiabatic values and thresholds are for 0 K, with the same unscaled zero-point energies. Vertical ones have none. An affinity is positive where the anion lies below the neutral.", "neutrals_whose_search_was_refined_in_PBE0-D3(BJ)_in_dft": ["OH"]}, "checks_against_measurements": ["On 24 measured vertical ionisation energies of transition metals' compounds (d⁰ and d¹⁰ halides and oxides, metallocenes and two carbonyls), ωB97M-V is off by a mean of 0.22 eV (2.3%), which passes the limit of 5% that was set beforehand, as do its trends. It had no case like this one, so this counts as unchecked.", "On 23 measured adiabatic ionisation energies of transition metals' compounds (small oxides, carbonyls, Cp compounds and three monofluorides), ωB97M-V is off by a mean of 0.22 eV (2.9%), which passes the limit of 5% that was set beforehand, as do its trends. It had no case like this one, so this counts as unchecked.", "On 36 measured adiabatic electron affinities of transition metals' compounds (mostly oxides and carbonyls, with only two halides), ωB97M-V is off by a mean of 0.20 eV (9.8%), which passes the limit of 12% that was set beforehand, as do its trends. It had no case like this one, so this counts as unchecked.", "On 14 measured vertical detachment energies (two thirds of them of metal halides' closed-shell anions), ωB97M-V is off by a mean of 0.13 eV (2.7%), but that is too few to judge. It gave no value for 1 more. Its mean signed error is -2.0%, and its largest is 0.22 eV. Its differences between related molecules are 17% off, and 5 of the 5 that are clearly not zero have the right sign. The other methods' mean errors are PBE0-D3(BJ) 11.1% on 14, r²SCAN-D4 15.0% on 14, B2GP-PLYP-D3(BJ) 5.4% on 14, CCSD(T) 1.2% on 14.", "On 16 measured thresholds of dissociative ionisation (of halomethanes, three hydrides and three carbonyls), ωB97M-V is off by a mean of 0.25 eV (2.1%), which passes the limit of 3% that was set beforehand, as do its trends. It had no case like this one, so this counts as unchecked.", "Vertical affinities and the other thresholds have no check of their own."], "check_of_the_search": "120 of these molecules, of up to 25 atoms, were drawn at random and calculated again from other starts, with twice the search. Of 63 main-group ones, 59 kept their ionisation energies and adiabatic affinity within 0.05 eV (about 0.5% of an ionisation energy), and in 1 a value changed by over 0.2 eV or only one search found the ion. Of 57 with a transition metal, 54 kept their ionisation energies and adiabatic affinity within 0.05 eV (about 0.5% of an ionisation energy), and in none a value changed by over 0.2 eV or only one search found the ion.", "check_in_a_second_code": "Psi4 1.11 repeated ωB97M-V's single points for 56 small molecules drawn at random, from its own first guess and with no search for the electronic state. Of 99 adiabatic ionisation energies and affinities, 88 agree within 0.02 eV (about 0.2% of an ionisation energy, or 1% of an affinity), and 9 differ by over 0.1 eV. In 8 of those Psi4's total energies are the higher, as they would be if it stopped in a higher state. The median difference is 0.3 meV. ", "doubts": ["Some of these results are doubtful; see the notes after them."], "ionisation": {"vertical_ionisation_energy": {"eV": {"ωB97M-V": 7.55, "PBE0-D3(BJ)": 7.72, "r²SCAN-D4": 7.75, "B2GP-PLYP-D3(BJ)": 7.7, "CCSD(T)": 7.76}, "agreement": "They agree on its sign, and span 0.21 eV (3% of ωB97M-V's).", "of_which_eV": {"spin–orbit": 0.0}}, "adiabatic_ionisation_energy": {"eV": {"ωB97M-V": 7.44, "PBE0-D3(BJ)": 7.6, "r²SCAN-D4": 7.64, "B2GP-PLYP-D3(BJ)": 7.6, "CCSD(T)": 7.65}, "agreement": "They agree on its sign, and span 0.21 eV (3% of ωB97M-V's).", "of_which_eV": {"zero-point": 0.0, "spin–orbit": 0.0}}, "the_ion's_relaxation_from_the_neutral's_structure_in_ωB97M-V_eV": -0.11, "the_orbital_that_is_emptied_in_ωB97M-V": {"percent_on": {"Fe 4s": 76, "O 2p": 6, "beyond the free atoms' filled and partly filled shells": 13}, "rms_radius_Å": 1.7, "without_that_electron_it_is_a": "quintet"}}, "attachment": {"vertical_electron_affinity": {"eV": {"ωB97M-V": 1.22, "PBE0-D3(BJ)": 1.01, "r²SCAN-D4": 1.12, "B2GP-PLYP-D3(BJ)": 1.01, "CCSD(T)": 1.15}, "agreement": "They agree on its sign, and span 0.21 eV (17% of ωB97M-V's).", "of_which_eV": {"spin–orbit": 0.0}}, "adiabatic_electron_affinity": {"eV": {"ωB97M-V": 1.3, "PBE0-D3(BJ)": 1.09, "r²SCAN-D4": 1.19, "B2GP-PLYP-D3(BJ)": 1.09, "CCSD(T)": 1.21}, "agreement": "They agree on its sign, and span 0.21 eV (16% of ωB97M-V's).", "of_which_eV": {"zero-point": 0.01, "spin–orbit": 0.0}}, "anion's_vertical_detachment_energy": {"eV": {"ωB97M-V": 1.37, "PBE0-D3(BJ)": 1.15, "r²SCAN-D4": 1.26, "B2GP-PLYP-D3(BJ)": 1.15, "CCSD(T)": 1.29}, "agreement": "They agree on its sign, and span 0.22 eV (16% of ωB97M-V's).", "of_which_eV": {"spin–orbit": 0.0}}, "the_ion's_relaxation_from_the_neutral's_structure_in_ωB97M-V_eV": -0.08, "the_extra_electron's_orbital_in_the_relaxed_anion_in_ωB97M-V": {"percent_on": {"Fe 4s": 76, "Fe 3d": 14, "beyond the free atoms' filled and partly filled shells": 8}, "rms_radius_Å": 2.1, "without_that_electron_it_is_a": "sextet"}}, "breaking": {"a_threshold_is": "The least energy that an electron has to bring, for two parts at rest in their lowest forms. An ion can appear later than that, since no barrier or rate of breaking is calculated, and attachment happens only at the molecule's resonances, which aren't calculated either. A negative threshold means that the step gives out energy. To break a bond into neutrals or an ion pair, an electron usually has to excite the molecule first, which can take several eV more than the energy given. Only the breaks that are listed were calculated, and another, such as one within a ligand or the loss of H2 or HX, may need less.", "breaks": [{"parts": [{"species": "Fe", "name": "iron atom", "spins": {"Fe": "quintet", "Fe⁺": "sextet", "Fe⁻": "quartet"}, "in_ωB97M-V_eV": {"adiabatic ionisation energy": 8.07, "adiabatic electron affinity": 0.11}}, {"species": "OH", "name": "hydroxyl radical", "spins": {"OH": "doublet", "OH⁺": "triplet", "OH⁻": "singlet"}, "in_ωB97M-V_eV": {"adiabatic ionisation energy": 12.98, "adiabatic electron affinity": 1.7}}], "thresholds": [{"bond dissociation energy at 0 K": "Fe(OH) → Fe + OH", "eV": {"ωB97M-V": 3.23, "PBE0-D3(BJ)": 3.51, "r²SCAN-D4": 3.75, "B2GP-PLYP-D3(BJ)": 3.33, "CCSD(T)": 3.47}, "agreement": "They agree on its sign, and span 0.52 eV (16% of ωB97M-V's).", "of_which_eV": {"zero-point": -0.08, "spin–orbit": 0.0}}, {"dissociative ionisation": "e⁻ + Fe(OH) → Fe⁺ + OH + 2 e⁻", "eV": {"ωB97M-V": 11.3, "PBE0-D3(BJ)": 11.17, "r²SCAN-D4": 11.48, "B2GP-PLYP-D3(BJ)": 11.13, "CCSD(T)": 11.34}, "agreement": "They agree on its sign, and span 0.35 eV (3% of ωB97M-V's).", "of_which_eV": {"zero-point": -0.08, "spin–orbit": 0.0}, "dissociation_energy_of_Fe(OH)⁺_into_these_in_ωB97M-V_eV": 3.86}, {"dissociative ionisation": "e⁻ + Fe(OH) → Fe + OH⁺ + 2 e⁻", "eV": {"ωB97M-V": 16.2, "PBE0-D3(BJ)": 16.46, "r²SCAN-D4": 16.74, "B2GP-PLYP-D3(BJ)": 16.26, "CCSD(T)": 16.39}, "agreement": "They agree on its sign, and span 0.54 eV (3% of ωB97M-V's).", "of_which_eV": {"zero-point": -0.12, "spin–orbit": 0.0}, "dissociation_energy_of_Fe(OH)⁺_into_these_in_ωB97M-V_eV": 8.77}, {"dissociative attachment": "e⁻ + Fe(OH) → Fe⁻ + OH", "eV": {"ωB97M-V": 3.12, "PBE0-D3(BJ)": 3.27, "r²SCAN-D4": 3.28, "B2GP-PLYP-D3(BJ)": 3.27, "CCSD(T)": 3.54}, "agreement": "They agree on its sign, and span 0.42 eV (13% of ωB97M-V's).", "of_which_eV": {"zero-point": -0.08, "spin–orbit": 0.0}, "dissociation_energy_of_Fe(OH)⁻_into_these_in_ωB97M-V_eV": 4.42}, {"dissociative attachment": "e⁻ + Fe(OH) → Fe + OH⁻", "eV": {"ωB97M-V": 1.52, "PBE0-D3(BJ)": 1.93, "r²SCAN-D4": 2.13, "B2GP-PLYP-D3(BJ)": 1.59, "CCSD(T)": 1.69}, "agreement": "They agree on its sign, and span 0.61 eV (40% of ωB97M-V's).", "of_which_eV": {"zero-point": -0.08, "spin–orbit": 0.0}, "dissociation_energy_of_Fe(OH)⁻_into_these_in_ωB97M-V_eV": 2.83}, {"ion pair": "e⁻ + Fe(OH) → Fe⁺ + OH⁻ + e⁻", "eV": {"ωB97M-V": 9.59, "PBE0-D3(BJ)": 9.59, "r²SCAN-D4": 9.87, "B2GP-PLYP-D3(BJ)": 9.39, "CCSD(T)": 9.56}, "agreement": "They agree on its sign, and span 0.48 eV (5% of ωB97M-V's).", "of_which_eV": {"zero-point": -0.08, "spin–orbit": 0.0}}]}], "notes": ["In ωB97M-V the lowest dissociative ionisation here is e⁻ + Fe(OH) → Fe⁺ + OH + 2 e⁻, at 11.30 eV. It's the lowest in the other methods too.", "In ωB97M-V the lowest dissociative attachment here is e⁻ + Fe(OH) → Fe + OH⁻, at 1.52 eV. It's the lowest in the other methods too."]}, "structures": [{"species": "Fe(OH)", "spin": "sextet", "⟨S²⟩_in_ωB97M-V": 8.75, "spins_relaxed": ["doublet", "quartet", "sextet"], "electronic_energies_of_other_low_spins_over_this_one_eV": {"quartet": {"ωB97M-V": -0.06, "PBE0-D3(BJ)": 0.25, "r²SCAN-D4": 0.2, "B2GP-PLYP-D3(BJ)": 0.27, "note": "This is a mixture of spins (⟨S²⟩ is 4.36 in ωB97M-V), so the pure quartet's gap may differ much."}}, "starts_relaxed": {"by the learned potential": 26, "by DFT": 15}, "in_ωB97X-D3(BJ)": {"parts": [{"part": "Fe", "count": 1, "Hirshfeld_charge_e": 0.28, "Hirshfeld_spin": 4.76}, {"part": "OH", "count": 1, "distances_Å": {"Fe–O": 1.799}, "Hirshfeld_charge_e": -0.28, "Hirshfeld_spin": 0.24}], "zero_point_energy_eV": 0.311, "harmonic_wavenumbers_cm⁻¹": "370 693 3955", "atoms_Å": "Fe 0.000 0.000 0.000; O 0.646 -0.285 1.655; H 1.255 -0.906 2.051"}}, {"species": "Fe(OH)⁺", "spin": "quintet", "⟨S²⟩_in_ωB97M-V": 6.01, "spins_relaxed": ["singlet", "triplet", "quintet", "septet"], "starts_relaxed": {"by the learned potential": 26, "by DFT": 8}, "in_ωB97X-D3(BJ)": {"parts": [{"part": "Fe", "count": 1, "Hirshfeld_charge_e": 1.06, "Hirshfeld_spin": 3.65}, {"part": "OH", "count": 1, "distances_Å": {"Fe–O": 1.701}, "Hirshfeld_charge_e": -0.06, "Hirshfeld_spin": 0.35}], "zero_point_energy_eV": 0.312, "harmonic_wavenumbers_cm⁻¹": "307 841 3891", "atoms_Å": "Fe 0.000 0.000 0.000; O -0.462 0.581 1.531; H -0.468 1.309 2.160"}}, {"species": "Fe(OH)⁻", "spin": "quintet", "⟨S²⟩_in_ωB97M-V": 6.03, "spins_relaxed": ["singlet", "triplet", "quintet", "septet"], "starts_relaxed": {"by the learned potential": 36, "by DFT": 8}, "in_ωB97X-D3(BJ)": {"parts": [{"part": "Fe", "count": 1, "Hirshfeld_charge_e": -0.58, "Hirshfeld_spin": 3.88}, {"part": "OH", "count": 1, "distances_Å": {"Fe–O": 1.876}, "Hirshfeld_charge_e": -0.42, "Hirshfeld_spin": 0.12}], "zero_point_energy_eV": 0.306, "harmonic_wavenumbers_cm⁻¹": "521 547 3865", "atoms_Å": "Fe 0.000 0.000 0.000; O 0.598 -0.193 1.768; H 1.245 -0.895 1.885"}}], "notes_on_the_results": {"doubts": ["ωB97M-V is 0.42 eV from CCSD(T) for e⁻ + Fe(OH) → Fe⁻ + OH, so the main value is unsure.", "The methods disagree on the spin of Fe(OH): the quartet is lower in ωB97M-V, by up to 0.06 eV. The relaxed Fe(OH) is taken as the sextet in every method.", "The methods disagree on the spin of Fe⁺: the quartet is lower in ωB97M-V, by up to 0.13 eV. The relaxed Fe⁺ is taken as the sextet in every method."]}, "run_times": ["search over shapes, conformers and spins, with the learned potential OrbMol-v2 (3 atoms): 10 s on 4 vCPUs (AMD EPYC).", "ωB97X-D3(BJ) relaxations of a neutral species, with its vibrations, and its single points in four functionals and with spin–orbit coupling, and its ions at that structure, its Hartree–Fock orbitals and its dipole in small fields, in PySCF, 3 runs (1 to 3 atoms): 21 to 348 s each on 4 vCPUs (AMD EPYC).", "CCSD(T) in a quadruple-zeta basis, in PySCF, 3 runs (3 atoms): 56 to 209 s each on 8 vCPUs (AMD EPYC).", "search over the ions' shapes, conformers and spins, with the learned potential OrbMol-v2 (3 atoms): 19 s on 4 vCPUs (AMD EPYC).", "ωB97X-D3(BJ) relaxations of a cation, with its vibrations, and its single points in four functionals and with spin–orbit coupling, in PySCF, 3 runs (1 to 3 atoms): 16 to 119 s each on 4 vCPUs (AMD EPYC, Intel Xeon).", "ωB97X-D3(BJ) relaxations of an anion, with its vibrations, and its single points in four functionals and with spin–orbit coupling, in PySCF, 3 runs (1 to 3 atoms): 16 to 215 s each on 4 vCPUs (AMD EPYC, Intel Xeon).", "CCSD(T) in a quadruple-zeta basis, in PySCF, 6 runs (1 to 2 atoms): 8 to 33 s each on 4 vCPUs (AMD EPYC)."]}